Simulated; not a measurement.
{"formula": "Rb3NiO2", "space_group": "P4_2/mnm", "property": "infrared spectrum", "method": {"name": "r²SCAN+rVV10, from the harmonic vibrations at Γ and the Born charges, with those charges from Berry phases, and with the electronic permittivity in HSE06", "program": "dft", "known_error": "In our tests of r²SCAN on 200 measured infrared and Raman lines of 41 crystals, half of the frequencies were within 1.6% and nine in ten within 7%, soft ones worst, but no intensity was compared with a measurement; none of those tests was on a magnet."}, "notes": ["In our tests HSE06's electronic permittivity was 5% below the measured one in MnO, and 7 to 25% below PBEsol+U's in four oxides.", "Only a few kinds of bond are examined in naming a mode's motion, so it may also stretch others.", "The lines are at their harmonic, transverse frequencies. Stability away from Γ wasn't calculated. Intensities are areas, averaged over directions and for a mole of the formula as it's written. A relative one has the largest as 100, and is null where symmetry forbids the line. Brackets give the direction of the field that is absorbed. Only the main shares of the kinetic energy are given.", "The remaining notes are on the crystal's structure and ground state.", "Without a U, the gap in r²SCAN+rVV10 of a compound with moments on an open d shell can be several times too narrow.", "r²SCAN+rVV10 can choose the wrong magnetic order, or give one to a crystal that really has none."], "caution": "The crystal's structure or ground state is in some doubt; see the notes after the results.", "structure": {"cell": {"a": 6.265, "c": 7.146}, "sites": [["Rb", "2a", 0, 0, 0], ["Rb", "4d", 0, 0.5, 0.25], ["Ni", "2b", 0, 0, 0.5], ["O", "4f", 0.3023, 0.3023, 0]], "relaxed_in": "r²SCAN+rVV10", "starting_structure": "a calculated one from the Materials Project"}, "values": {"infrared_active_lines": 10, "strongest_line_cm-1": 674, "its_intensity_km_per_mol": 982, "total_intensity_km_per_mol": 1601, "highest_polar_longitudinal_frequency_cm-1": 715, "lines": [{"frequency_cm-1": 27, "symmetry": "Eu (⊥ c)", "relative_intensity": 3, "raman_active": false, "kinetic_energy": "Rb 92%"}, {"frequency_cm-1": 46, "symmetry": "B1u", "relative_intensity": null, "raman_active": false, "kinetic_energy": "Rb 98%"}, {"frequency_cm-1": 52, "symmetry": "A2u (∥ c)", "relative_intensity": 3, "raman_active": false, "kinetic_energy": "Rb 91%"}, {"frequency_cm-1": 66, "symmetry": "Eg", "relative_intensity": null, "raman_active": true, "kinetic_energy": "Rb 84%, O 16%"}, {"frequency_cm-1": 75, "symmetry": "A1u", "relative_intensity": null, "raman_active": false, "kinetic_energy": "Rb 100%"}, {"frequency_cm-1": 80, "symmetry": "Eu (⊥ c)", "relative_intensity": 0, "raman_active": false, "kinetic_energy": "Ni 41%, Rb 40%, O 20%", "motion": "shifts NiO₂ groups"}, {"frequency_cm-1": 82, "symmetry": "Eg", "relative_intensity": null, "raman_active": true, "kinetic_energy": "Rb 98%"}, {"frequency_cm-1": 96, "symmetry": "Eu (⊥ c)", "relative_intensity": 1, "raman_active": false, "kinetic_energy": "Rb 97%"}, {"frequency_cm-1": 98, "symmetry": "B1g", "relative_intensity": null, "raman_active": true, "kinetic_energy": "Rb 84%, O 16%"}, {"frequency_cm-1": 114, "symmetry": "A2u (∥ c)", "relative_intensity": 12, "raman_active": false, "kinetic_energy": "Ni 61%, Rb 31%", "motion": "shifts NiO₂ groups"}, {"frequency_cm-1": 124, "symmetry": "B2g", "relative_intensity": null, "raman_active": true, "kinetic_energy": "Rb 100%"}, {"frequency_cm-1": 125, "symmetry": "Eu (⊥ c)", "relative_intensity": 18, "raman_active": false, "kinetic_energy": "Ni 52%, Rb 39%", "motion": "shifts NiO₂ groups"}, {"frequency_cm-1": 127, "symmetry": "B1u", "relative_intensity": null, "raman_active": false, "kinetic_energy": "Ni 94%", "motion": "shifts NiO₂ groups"}, {"frequency_cm-1": 139, "symmetry": "Eg", "relative_intensity": null, "raman_active": true, "kinetic_energy": "O 82%, Rb 18%", "motion": "turns NiO₂ groups"}, {"frequency_cm-1": 157, "symmetry": "Eu (⊥ c)", "relative_intensity": 13, "raman_active": false, "kinetic_energy": "Rb 58%, Ni 28%"}, {"frequency_cm-1": 180, "symmetry": "B1g", "relative_intensity": null, "raman_active": true, "kinetic_energy": "O 84%, Rb 16%", "motion": "turns NiO₂ groups"}, {"frequency_cm-1": 204, "symmetry": "A2u (∥ c)", "relative_intensity": 8, "raman_active": false, "kinetic_energy": "O 75%, Ni 21%", "motion": "bends NiO₂ groups"}, {"frequency_cm-1": 219, "symmetry": "B1u", "relative_intensity": null, "raman_active": false, "kinetic_energy": "O 93%", "motion": "bends NiO₂ groups"}, {"frequency_cm-1": 237, "symmetry": "A2g", "relative_intensity": null, "raman_active": false, "kinetic_energy": "O 100%", "motion": "turns NiO₂ groups"}, {"frequency_cm-1": 278, "symmetry": "Eu (⊥ c)", "relative_intensity": 5, "raman_active": false, "kinetic_energy": "O 80%, Ni 19%", "motion": "bends NiO₂ groups"}, {"frequency_cm-1": 652, "symmetry": "A1g", "relative_intensity": null, "raman_active": true, "kinetic_energy": "O 100%", "motion": "stretches Ni–O symmetrically"}, {"frequency_cm-1": 667, "symmetry": "B2g", "relative_intensity": null, "raman_active": true, "kinetic_energy": "O 100%", "motion": "stretches Ni–O symmetrically"}, {"frequency_cm-1": 674, "symmetry": "Eu (⊥ c)", "relative_intensity": 100, "raman_active": false, "kinetic_energy": "O 66%, Ni 34%", "motion": "stretches Ni–O antisymmetrically"}]}, "ground_state": {"method": "r²SCAN+rVV10", "program": "dft", "energy_above_hull_meV_per_atom": 0, "magnetic_order": "ferromagnetic", "kind_of_order_is_decided_in_this_method": false}, "notes_on_the_results": {"notes": ["By symmetry, the optical modes are A1g + 2B1g + 2B2g + 3Eg, seen in Raman spectra alone; 3A2u + 7Eu, seen in infrared spectra alone; and A1u + A2g + 3B1u, seen in neither.", "The Born charges, as means over directions and each element's atoms, are 1.19 for Rb, −0.24 for Ni and −1.67 for O. A line's dipole needn't follow from the mean Born charges, since their principal values run from 1.07 to 1.76 for Rb, from −1.71 to 2.23 for Ni and from −2.90 to −0.98 for O.", "The remaining notes are on the crystal's structure and ground state.", "The magnetic order is undecided, since the lowest states are too close to rank with confidence.", "The gap depends on the order: in r²SCAN+rVV10 and on the same k-points, another state, with opposed spins and no net moment, has a gap that is 0.15 eV wider."]}, "run_times": {"this_property": ["r²SCAN+rVV10 finite-difference Γ-point phonons with their ground state, 2 runs (12 atoms, spin-polarised): 2.1 min (5×5×5 k-mesh) and 5.8 min (320 k-points) on 16 vCPUs (AMD EPYC).", "r²SCAN+rVV10 single point with Berry-phase polarisation, 10 runs (12 atoms, 6×6×6 k-mesh, spin-polarised): 12 to 55 s each on 16 vCPUs (AMD EPYC), summing to 5.2 min.", "HSE06 single point (12 atoms, 36 k-points, spin-polarised): 31 s on 16 vCPUs (AMD EPYC).", "HSE06 DFPT permittivity and Born charges with their ground state (12 atoms, 36 k-points, further k-points of its own for the field's response, spin-polarised): 3.7 min on 32 vCPUs (Intel Xeon).", "Together these used 5.6 vCPU-hours."]}}